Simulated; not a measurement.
{"formula": "PbTiO3", "space_group": "P4mm", "property": "a dopant's or impurity's charge states, levels and formation energy", "of": {"defect": "Y on Ti's site"}, "series": ["Guests on Ti's site in PbTiO3 (P4mm)", "Y on Ti's site in different crystals"], "results": {"r²SCAN": {"method": {"name": "r²SCAN supercell at one k-point, searched from several starting structures in PBEsol, corrected for its size, and set against HSE06's band edges, with the energies of the states that are stable or nearly so from a larger supercell of 115 atoms", "program": "VASP 6.6.1 for the supercells and the alignment of the band edges, and our DFT code for the host's permittivities, gap in HSE06 and competing phases, with our own scripts for the search, the relaxations and the size correction", "known_error": "As it's run here, 23 levels of single acceptors were 0.20 eV from measured ones on average, or 48% of their mean depth, and mostly too deep. It gave no value for 1 more, which may be the harder ones. The tests of the method as it's run here weren't blind: the calculation, and our rules for which values count, were refined after results on those cases had been seen, though nothing was fitted to them. With earlier builds and no larger supercell, a blind test missed our pass mark on 15 acceptors, whose depths were 0.20 eV from measured ones on average (75% of the mean depth), and mostly too large. Localised holes have come out as much as 0.8 eV too deep, which for Zn in Ga₂O₃ was 108% of the measured depth. Formation energies were checked only for 8 interstitial 3d metals in Si, and were 0.43 eV (16%) from measured ones on average, and mostly too low.", "formation_energies": "They are VASP's, all raised by 0.10 eV, which is our DFT code's difference from it on single points at a charge of −1, each with its own elements. That is because VASP's PAW files here are lighter."}, "values": {"host_band_gap_in_HSE06_eV": 3.06, "stable_charges": null, "transition_levels": [{"charges": "0/-1", "above_valence_band_eV": null, "below_conduction_band_eV": null}], "formation_energy_with_fermi_level_at_valence_band_top_eV": {"0": null, "-1": 2.05}, "formation_energy_with_fermi_level_in_mid_gap_eV": 0.53, "growth_for_these_energies": {"favours_the_defect": "most", "chemical_potentials_from_elements_at_0_K_eV": {"Y": -8.26, "Ti": -8.05}, "in_equilibrium_with": ["O₂ gas at 1000 K and 1 bar", "solid PbO from the Materials Project", "solid Y₂Ti₂O₇ (structure from our own calculations)"]}, "unpaired_electrons": {"0": 1, "-1": 0}}, "bader_charges": {"method": "Bader's partition of r²SCAN's density in our DFT code, on VASP's structures and spins, in units of e. They are usually much smaller than formal charges.", "by_the_cell's_charge": {"+1": {"guest": 2.22, "atom_that_it_replaces": 2.28, "nearest_neighbours": [{"element": "O", "count": 5, "mean_charge": -1.26, "in_the_perfect_crystal": -1.25}]}, "−1": {"guest": 2.18, "atom_that_it_replaces": 2.28, "nearest_neighbours": [{"element": "O", "count": 5, "mean_charge": -1.31, "in_the_perfect_crystal": -1.25}]}}}, "second_code": {"method": "Our DFT code repeated the stable states in r²SCAN as single points on VASP's structures and spins, with its own PAW files and its own energies of the elements. It then searched each for a lower electronic state, with the spin free and the atoms held. The structures, the band edges, any change in a larger supercell and any hydrogen-like estimate are taken from the first calculation, so those aren't checked.", "formation_energy_from_the_elements_in_mid_gap": {"VASP_eV": 0.22, "dft_eV": 0.31, "difference_as_percent": 44.9}, "search_by_charge": {"+1": "It found no state more than 0.05 eV lower.", "−1": "It found no state more than 0.05 eV lower."}}}, "HSE06": {"method": {"name": "HSE06 supercell at one k-point, with the atoms relaxed from where r²SCAN left them after a search in PBEsol, and corrected for its size, with r²SCAN's changes of energy in a larger supercell of 115 atoms", "program": "Our DFT code, after the semilocal runs in VASP 6.6.1, with our own scripts for the search, the relaxations and the size correction", "known_error": "As it's run here, 22 levels of single acceptors were 0.12 eV from measured ones on average, or 29% of their mean depth. It gave no value for 2 more, which may be the harder ones. The tests of the method as it's run here weren't blind: the calculation, and our rules for which values count, were refined after results on those cases had been seen, though nothing was fitted to them. It usually binds a localised hole less deeply than the study in r²SCAN does."}, "values": {"host_band_gap_eV": 3.12, "stable_charges": null, "transition_levels": [{"charges": "+1/-1", "above_valence_band_eV": null, "below_conduction_band_eV": null}]}}, "DD-RSH-CAM": {"method": {"name": "DD-RSH-CAM supercell at one k-point, with the atoms relaxed from where r²SCAN left them after a search in PBEsol, and corrected for its size, with r²SCAN's changes of energy in a larger supercell of 115 atoms", "program": "Our DFT code, after the semilocal runs in VASP 6.6.1, with our own scripts for the search, the relaxations and the size correction", "known_error": "As it's run here, 20 levels of single acceptors were 0.53 eV from measured ones on average, or 122% of their mean depth, and mostly too deep. We count that as a miss. It gave no value for 4 more, which may be the harder ones. The tests of the method as it's run here weren't blind: the calculation, and our rules for which values count, were refined after results on those cases had been seen, though nothing was fitted to them. Localised holes have come out over 1 eV too deep, which for Li in MgO is over 150% of the measured depth."}, "values": {"host_band_gap_eV": 3.86, "stable_charges": null, "transition_levels": [{"charges": "+1/0", "above_valence_band_eV": null, "below_conduction_band_eV": null}, {"charges": "0/-1", "above_valence_band_eV": 0.48, "below_conduction_band_eV": 3.38}]}}}, "agreement": "This defect has settled charges or levels only in DD-RSH-CAM, so no other functional confirms them.", "formation_energy_from_the_elements_in_mid_gap": {"about": "The guest comes from its element at 0 K, and any atom that it replaces returns to its own, so no compound limits their chemical potentials. The Fermi level is in the middle of HSE06's gap, and each method has its own lowest charge there. The elements have r²SCAN's structures and magnetic orders in each method, but for weak moments and moves worth under 0.05 eV, and any change that r²SCAN found in a larger supercell is added in each. Unless it's noted otherwise, the r²SCAN and rev-vdW-DF2 values are VASP's, shifted by our DFT code's difference from it on single points in r²SCAN. The HSE06 value comes from the same code and supercells as its levels, with no dispersion forces. The rev-vdW-DF2 value comes from single points in VASP on r²SCAN's structures and spins, at each charge within 0.5 eV of the lowest in r²SCAN. HSE06's and rev-vdW-DF2's formation energies haven't been checked against measurements. HSE06's value rests on elemental Ti and Y, and a hybrid is poorly suited to a metal with partly filled d bands.", "r²SCAN": {"program": "VASP, shifted towards our DFT code", "charge": -1, "energy_eV": 0.31}, "HSE06": {"program": "our DFT code", "charge": -1, "energy_eV": 0.35, "by_charge_with_fermi_level_at_valence_band_top_eV": {"−1": 1.91}}, "rev-vdW-DF2": {"program": "VASP, shifted towards our DFT code", "charge": -1, "energy_eV": 0.24}, "agreement": {"on_the_sign": "they agree", "spread_eV": 0.11, "spread_as_percent_of_the_mean_size": 37}}, "explaining_quantities": {"about": "These are for the first supercell, and the charges that came out stable, except those whose energy is only an estimate. Each functional relaxes from the last one's structure, and stops once it's predicted to gain under 8 meV more (16 in r²SCAN, after its first step), so distances may be a few hundredths of an Å off its own minimum, or still the last one's. One k-point can split bonds that should be equal, by as much as 6% for a soft centre in a narrow gap, and so a splitting of that size doesn't show a real distortion. A guest's move off its site may be false too. Orbitals are Kohn–Sham ones at the supercell's one k-point, which misses the band edges, and count from that functional's own valence-band top with no correction for the cell's charge, so they aren't transition levels. The nearest atoms needn't all be bonded.", "host_band_edges_on_r²SCAN's_structure_with_the_mean_potentials_aligned": {"r²SCAN": {"valence_band_top_eV": 0.0, "conduction_band_bottom_eV": 2.14}, "HSE06": {"valence_band_top_eV": -0.37, "conduction_band_bottom_eV": 2.69}}, "host_static_permittivity_in_r²SCAN_principal_values": [16.8, 52.2, 52.2], "r²SCAN": {"moments_and_shares": "within VASP's atomic spheres", "nearest_atoms_of_the_replaced_atom_Å": {"O": [1.76, 1.97, 1.97, 1.97, 1.97]}, "by_charge": {"+1": {"is_settled": false, "nearest_atoms_Å": {"O": [2.17, 2.17, 2.18, 2.18, 2.21, 2.7]}, "guest_off_its_site_Å": 0.03, "largest_move_of_a_host_atom_Å": 0.71, "the_cell's_moment_μB": 0, "highest_filled_orbital": {"eV": -0.62, "percent_on_the_guest": 0}, "lowest_empty_orbital": {"eV": 0.8, "percent_on_the_guest": 1}}, "-1": {"is_settled": false, "no_atom_moved_in_this_functional": true, "nearest_atoms_Å": {"O": [2.11, 2.17, 2.17, 2.17, 2.17]}, "guest_off_its_site_Å": 0.07, "largest_move_of_a_host_atom_Å": 0.43, "the_cell's_moment_μB": 0, "highest_filled_orbital": {"eV": -0.5, "percent_on_the_guest": 0}, "lowest_empty_orbital": {"eV": 2.24, "percent_on_the_guest": 1}}}}, "HSE06": {"moments_and_shares": "Hirshfeld's and Voronoi's, in our DFT code", "nearest_atoms_of_the_replaced_atom_Å": {"O": [1.72, 1.98, 1.98, 1.98, 1.98]}, "by_charge": {"+1": {"is_settled": false, "nearest_atoms_Å": {"O": [2.15, 2.16, 2.17, 2.18, 2.21]}, "guest_off_its_site_Å": 0.05, "largest_move_of_a_host_atom_Å": 0.79, "the_cell's_moment_μB": 0, "highest_filled_orbital": {"eV": -0.66, "percent_on_the_guest": 0}, "lowest_empty_orbital": {"eV": 1.71, "percent_on_the_guest": 1}}, "-1": {"is_settled": false, "nearest_atoms_Å": {"O": [2.1, 2.18, 2.18, 2.18, 2.18]}, "guest_off_its_site_Å": 0.09, "largest_move_of_a_host_atom_Å": 0.47, "the_cell's_moment_μB": 0, "highest_filled_orbital": {"eV": -0.53, "percent_on_the_guest": 0}, "lowest_empty_orbital": {"eV": 3.23, "percent_on_the_guest": 1}}}}, "DD-RSH-CAM": {"moments_and_shares": "Hirshfeld's and Voronoi's, in our DFT code", "nearest_atoms_of_the_replaced_atom_Å": {"O": [1.71, 1.98, 1.98, 1.98, 1.98]}, "by_charge": {"+1": {"is_settled": false, "nearest_atoms_Å": {"O": [2.15, 2.16, 2.17, 2.19, 2.22, 2.69]}, "guest_off_its_site_Å": 0.07, "largest_move_of_a_host_atom_Å": 0.88, "the_cell's_moment_μB": 0, "highest_filled_orbital": {"eV": -0.64, "percent_on_the_guest": 0}, "lowest_empty_orbital": {"eV": 2.53, "percent_on_the_guest": 2}}, "0": {"is_settled": false, "nearest_atoms_Å": {"O": [2.17, 2.17, 2.17, 2.18, 2.18]}, "guest_off_its_site_Å": 0.02, "largest_move_of_a_host_atom_Å": 0.54, "the_cell's_moment_μB": 1, "moment_on_the_guest_μB": -0.01, "highest_filled_orbital": {"eV": -0.52, "percent_on_the_guest": 0}, "lowest_empty_orbital": {"eV": 1.41, "percent_on_the_guest": 2}}, "-1": {"is_settled": false, "nearest_atoms_Å": {"O": [2.1, 2.19, 2.19, 2.19, 2.19]}, "guest_off_its_site_Å": 0.1, "largest_move_of_a_host_atom_Å": 0.49, "the_cell's_moment_μB": 0, "highest_filled_orbital": {"eV": -0.53, "percent_on_the_guest": 0}, "lowest_empty_orbital": {"eV": 3.97, "percent_on_the_guest": 1}}}}}, "structure": {"host": {"relaxed_in": "r²SCAN", "relaxed_by": "our DFT code", "cell": {"a": 3.842, "c": 4.483}, "sites": [["Pb", "1a", 0, 0, 0], ["Ti", "1b", 0.5, 0.5, 0.4515], ["O", "1b", 0.5, 0.5, 0.8398], ["O", "2c", 0.5, 0, 0.3487]], "starting_structure": "a measured one from the Crystallography Open Database"}, "defect_in_r²SCAN": {"supercell_vectors_Å": [[7.685, -3.842, 4.483], [3.842, 7.685, -4.483], [-3.842, 7.685, 4.483]], "the_16_nearest_atoms_from_the_guest_by_charge_Å": {"+1, not settled": [["O", -0.01, -2.03, -0.77], ["O", 0.04, 2.1, -0.57], ["O", 0.43, -0.41, 2.1], ["O", 2.06, 0.04, -0.71], ["O", -2.13, 0.05, -0.56], ["O", 0.03, 0.13, -2.69], ["Pb", 1.88, 1.97, -2.08], ["Pb", -2.02, -1.95, -2.06], ["Pb", -2.0, 1.98, -2.07], ["Pb", 1.96, -1.87, -2.21], ["Pb", -1.88, -1.94, 2.49], ["Pb", -1.94, 1.96, 2.46], ["Pb", 1.9, 1.92, 2.58], ["Ti", 0.04, -3.77, -0.11], ["Ti", 3.8, -0.02, 0.0], ["Pb", 1.85, -1.93, 2.71]], "-1, not settled": [["O", 0.01, 0.01, 2.11], ["O", 0.0, -2.07, -0.64], ["O", -2.08, 0.0, -0.63], ["O", 2.08, 0.0, -0.62], ["O", 0.0, 2.08, -0.63], ["O", 0.01, 0.01, -2.76], ["Pb", 1.95, -1.95, -2.12], ["Pb", 1.95, 1.96, -2.12], ["Pb", -1.96, 1.96, -2.12], ["Pb", -1.97, -1.96, -2.14], ["Pb", -1.89, 1.89, 2.41], ["Pb", -1.9, -1.89, 2.41], ["Pb", 1.9, -1.9, 2.41], ["Pb", 1.91, 1.91, 2.44], ["Ti", 0.0, -3.88, -0.1], ["Ti", 0.01, 3.88, -0.07]]}}}, "notes": {"on all the methods": ["Charges from +1 to −1 were calculated, in a supercell of 60 atoms whose images lie 9.7 Å apart. There, at one mean-value k-point, away from Γ, VASP relaxed 27 defect structures with PBEsol, and then, with r²SCAN, the best at each charge that the defect held. A relaxation stops, often at its first step in the second functional, once it is predicted to gain under 4 meV more in the first or 8 meV in the second (16 after its first step), and that gain is counted. One that runs out of steps may have up to 50 meV left. The size correction (after Kumagai and Oba) uses a static permittivity of 17 to 52 by axis. Of the structures in PBEsol, 16 began from random distortions, at charges of +1 and −1, and one of these came to no usable end. Where PBEsol left other forms near the best there, the lowest few were relaxed in r²SCAN too. That stage found no clearly lower state that is counted.", "This Y has no valence electron left to give once the defect's charge is −1, so at +1 the further holes are on the host's atoms.", "Only the nearest neighbours are listed, so longer bonds may be left out.", "Every value leaves out spin–orbit coupling, which in r²SCAN narrows the host's gap by 0.02 eV (1%).", "The host was relaxed with its symmetry kept. On a coarser k-mesh that both codes took, VASP's gap with the supercell's PAW files differs from our DFT code's in HSE06 by −0.065 eV (−2.1%), and in DD-RSH-CAM by −0.062 eV (−1.7%). The conduction-band bottom is set by our DFT code's gap, so depths below it from VASP's cells would change by as much against VASP's own.", "DD-RSH-CAM's share of exact exchange comes from the electronic permittivity in r²SCAN, and wasn't made self-consistent. Fitted to the screening in the random-phase approximation on r²SCAN's bands, its inverse range is 1.40 Å⁻¹.", "The search can still miss a lower structure. In 91 settled defects of a random sample, twelve further random starting structures at each charge that they held lowered the least energy at some Fermi level by over 0.1 eV in 11, in r²SCAN's first supercell. The median of those falls was 0.4 eV (17% of the gap), and the largest 1.9 eV. Counting unstable charges too, 27 of 424 states fell by over 0.1 eV. This record's values include no such further random structures.", "To scale any error here, 0.1 eV is 3.3% of this crystal's gap in HSE06. The tests and other runs of ours that the methods' notes cite mostly used earlier builds of the programs."], "on r²SCAN": ["Aligned by the mean electrostatic potential, HSE06's valence-band top lies 0.37 eV below r²SCAN's, and its conduction-band bottom 0.55 eV above r²SCAN's, whose gap is 2.14 eV with the supercell's settings. Unless it is said below, a deep level stays put while those edges move, so its depth changes by that edge's shift.", "With r²SCAN, VASP also relaxed the states that are stable or nearly so in a larger supercell, of 115 atoms whose images lie 12.2 Å apart, and corrected them likewise. That changed their energies by −0.02 eV at +1, −0.25 eV at 0 and −0.01 eV at −1. One more state was run in that cell, but at a charge of 0, a carrier that was held in the first cell didn't stay localised there by our test, which can be too strict, so its energy is less sure. The results include those changes, while the structures are the first cell's. Any other charge takes the change of the nearest one that was repeated. Counting from the valence-band top, the first cell alone gave (+1/−1) at 0.17 eV. Not all of that is settled.", "At a charge of −1, it has 5 O at 2.11 to 2.17 Å, where Ti had 5 O at 1.74 to 1.98 Å. At a charge of +1, it has 5 O at 2.17 to 2.21 Å, where Ti had 5 O at 1.74 to 1.98 Å, and one O atom has moved 0.7 Å off its site.", "These further numbers aren't settled. The distortion that traps the hole costs 0.80 eV, so that its light would peak at 2.20 eV.", "At a charge of +1, but for the move of the valence-band top to HSE06's, holes are bound hardly more deeply than in the perfect crystal, if at all, and may lie on the host. So that charge isn't counted. The charge 0 misses being stable by 0.11 eV. But its hole is taken to move with the valence-band top from r²SCAN to HSE06, which adds 0.37 eV, while those at +1 aren't, with much the same bonds to the guest. So it may be stable, and its energy and levels aren't settled. Whether a charge more positive than 0 is stable isn't known, since that turns on an energy that this method can't give.", "These numbers aren't settled, and are only for information. The charges that came out stable are +1 and −1. With the Fermi level at the valence-band top, the formation energy came out at 1.71 eV at a charge of +1 and 1.99 eV at 0. A localised carrier's energy is from an orbital of the distorted cell without it, and moves with its band edge from r²SCAN to HSE06. Counted from the valence-band top, the runs put the level (+1/−1) at 0.17 eV.", "O₂ is taken as no richer than at 1000 K and 1 bar, and all else is at 0 K. With the Fermi level less than 1.00 eV below the conduction-band bottom its energy is below zero, so it would form until it had pushed the Fermi level back.", "Where Y has a partly filled d shell, its levels are less sure, since r²SCAN misplaces such a shell. In such a compound of Pb and Ti, HSE06's gap may be too wide as well as too narrow, and the levels' depths err with it. The edges' error also passes into the formation energies of charged states, and of those with a shallow or localised carrier.", "The chemical potentials rest on energies at 0 K in r²SCAN, by our DFT code, of the elements, the host and any competing phases, each relaxed within its symmetry and searched for lower magnetic states in small cells. Those phases were picked from lists of known and predicted crystals by earlier calculations and learned potentials' estimates, so one may have been missed. Unmeasured cells that seem to be only the host with a little of the guest weren't counted.", "Between the charges +1 and −1 this Y's Bader charge changes by only 0.04 e, so the carriers that make that difference probably lie mostly on the host's atoms."], "on HSE06": ["Our DFT code then relaxed the perfect cell and four of the defect's structures in HSE06, on the same lattice. The perfect cell's atoms moved by up to 0.04 Å, which gained 0.22 eV, and the defect's structures were given the same moves beforehand. The valence-band top and the gap of 3.12 eV are HSE06's by our DFT code for the crystal's own cell, whose atoms were relaxed likewise, but on a k-mesh and with its symmetry kept. That widened the gap by 0.06 eV.", "The study in r²SCAN has these doubts. At a charge of +1, but for the move of the valence-band top to HSE06's, holes are bound hardly more deeply than in the perfect crystal, if at all, and may lie on the host. So that charge isn't counted. The charge 0 misses being stable by 0.11 eV. But its hole is taken to move with the valence-band top from r²SCAN to HSE06, which adds 0.37 eV, while those at +1 aren't, with much the same bonds to the guest. So it may be stable, and its energy and levels aren't settled. Whether a charge more positive than 0 is stable isn't known, since that turns on an energy that this method can't give. The hybrid started only from its structures, so a level beside a charge of +1 isn't settled here either.", "At each structure's end our DFT code searched for a lower electronic state, with the net spin free. The atoms were held in that search, so it can miss a state that is lower only once they have moved. For the states that count it found none more than 0.03 eV lower.", "With r²SCAN, VASP also relaxed the states that are stable or nearly so in a larger supercell, of 115 atoms whose images lie 12.2 Å apart, and corrected them likewise. That changed their energies by −0.02 eV at +1, −0.25 eV at 0 and −0.01 eV at −1. One more state was run in that cell, but at a charge of 0, a carrier that was held in the first cell didn't stay localised there by our test, which can be too strict, so its energy is less sure. HSE06 wasn't run in that cell, and its energies at those charges are given the same changes. Any other charge takes the change of the nearest one that was repeated.", "As the Fermi level rises through the gap, the defect's charge seems to go from +1 to −1. (+1/−1) isn't settled, and came out 0.19 eV above the valence-band top and 2.93 eV below the conduction-band bottom. It takes more than one electron at once, but there the charge 0 lies 0.03 eV higher, so near that a negative U isn't shown.", "Counting from the valence-band top, the study from r²SCAN's energies, in HSE06's gap of 3.06 eV on r²SCAN's structure, has (+1/−1) at 0.17 eV. Not all of that study's levels are settled.", "At a charge of −1, it has 5 O at 2.10 to 2.18 Å, where Ti had 5 O at 1.70 to 1.98 Å. At a charge of +1, it has 5 O at 2.15 to 2.21 Å, where Ti had 5 O at 1.70 to 1.98 Å, and one O atom has moved 0.8 Å off its site.", "The defect's own relaxation in HSE06 gained 0.08 eV at +1, 0.07 eV at 0 and 0.02 eV at −1.", "The following capture's numbers are only for information, and aren't settled, since one of its two states isn't counted as stable. At a charge of 0 the defect can capture an electron from the conduction-band bottom, which frees 2.96 eV. Its luminescence isn't settled, since the larger supercell changed its two charges' energies unequally, and gave no relaxation energy that applies to it, so these numbers are only for information. The atoms then move, by 3.8 amu^½ Å in mass-weighted distance, and give 0.92 eV to phonons, so the emission peaks at 2.04 eV. Of that relaxation, 0.26 eV is the correction for the cell's size, mostly for the ions' polarisation beyond it. The motion and its forces are only those within the cell. By the forces that set off that motion, the phonons' mean energy is 50 meV, and so the Huang–Rhys factor is 18. That makes the band 0.50 eV wide at half its height in the cold, and 0.58 eV at 300 K. The two states' parabolas cross 1.1 eV up, which is the classical barrier to capture without light. Any error in HSE06's gap passes into these energies. This capture is at the level (0/−1), 0.16 eV above the valence-band top and 2.96 eV below the conduction-band bottom. That isn't among the levels above, since the state at a charge of 0 misses being stable by 0.03 eV where it comes nearest. In that state, with one unpaired electron and 58% of the atoms' spin on one O and one Pb, it has 5 O at 2.15 to 2.19 Å, where Ti had 5 O at 1.70 to 1.98 Å.", "In such a compound of Pb and Ti, HSE06's gap may be too wide as well as too narrow, and the levels' depths err with it."], "on DD-RSH-CAM": ["Our DFT code then relaxed the perfect cell and four of the defect's structures in DD-RSH-CAM, on the same lattice. The perfect cell's atoms moved by up to 0.05 Å, which gained 0.43 eV, and the defect's structures were given the same moves beforehand. The valence-band top and the gap of 3.86 eV are DD-RSH-CAM's by our DFT code for the crystal's own cell, whose atoms were relaxed likewise, but on a k-mesh and with its symmetry kept. That widened the gap by 0.10 eV. DD-RSH-CAM's share of exact exchange falls from 100% at short range to 17% at long range, which is the inverse of the crystal's electronic permittivity, and is half way between at 0.3 Å. Where a band edge is made of d levels whose shell isn't full, DD-RSH-CAM's gap can be far too wide: by 1 to 3 eV in the monoxides from MnO to NiO (Liu et al., 2020, J. Phys.: Condens. Matter 32, 015502). In our tests it is 0.7 eV too wide in TiO₂, whose shell is empty, and in LiCoO₂, whose cobalt has no moment, it is 6.5 eV where HSE06 gives 4.2.", "The study in r²SCAN has these doubts. At a charge of +1, but for the move of the valence-band top to HSE06's, holes are bound hardly more deeply than in the perfect crystal, if at all, and may lie on the host. So that charge isn't counted. The charge 0 misses being stable by 0.11 eV. But its hole is taken to move with the valence-band top from r²SCAN to HSE06, which adds 0.37 eV, while those at +1 aren't, with much the same bonds to the guest. So it may be stable, and its energy and levels aren't settled. Whether a charge more positive than 0 is stable isn't known, since that turns on an energy that this method can't give. The hybrid started only from its structures, so a level beside a charge of +1 isn't settled here either.", "At each structure's end our DFT code searched for a lower electronic state, with the net spin free. The atoms were held in that search, so it can miss a state that is lower only once they have moved. For the states that count it found none more than 0.03 eV lower.", "With r²SCAN, VASP also relaxed the states that are stable or nearly so in a larger supercell, of 115 atoms whose images lie 12.2 Å apart, and corrected them likewise. That changed their energies by −0.02 eV at +1, −0.25 eV at 0 and −0.01 eV at −1. One more state was run in that cell, but at a charge of 0, a carrier that was held in the first cell didn't stay localised there by our test, which can be too strict, so its energy is less sure. DD-RSH-CAM wasn't run in that cell, and its energies at those charges are given the same changes. Any other charge takes the change of the nearest one that was repeated.", "As the Fermi level rises through the gap, the defect's charge seems to go from +1 to 0, then −1. (+1/0) isn't settled, and came out 0.47 eV above the valence-band top and 3.39 eV below the conduction-band bottom. (0/−1) lies 0.48 eV above the valence-band top and 3.38 eV below the conduction-band bottom.", "Counting from the valence-band top, the study from r²SCAN's energies, in HSE06's gap of 3.1 eV, has (+1/−1) at 0.17 eV. That puts (+1/−1) 2.88 eV below HSE06's conduction-band bottom. Not all of that study's levels are settled.", "At a charge of −1, it has 5 O at 2.10 to 2.19 Å, where Ti had 5 O at 1.69 to 1.98 Å. At a charge of 0, with one unpaired electron and 67% of the atoms' spin on one O and one Pb, it has 5 O at 2.17 Å, where Ti had 5 O at 1.69 to 1.98 Å. At a charge of +1, it has 5 O at 2.15 to 2.22 Å, where Ti had 5 O at 1.69 to 1.98 Å, and one O atom has moved 0.9 Å off its site.", "The defect's own relaxation in DD-RSH-CAM gained 0.16 eV at +1, 0.04 eV at 0 and 0.04 eV at −1.", "At a charge of 0 the defect can capture an electron from the conduction-band bottom, which frees 3.38 eV. Its luminescence isn't settled, since the larger supercell changed its two charges' energies unequally, and gave no relaxation energy that applies to it. The atoms then move, by 3.8 amu^½ Å in mass-weighted distance. Any error in DD-RSH-CAM's gap passes into these energies.", "The search can miss holes that are trapped on separate anions, and the hybrid was given a further start for them only where its notes say so, on one choice of atoms. So a state with several holes may lie lower than any here, by some tenths of an eV or more, which would move or add levels on the valence band's side."]}, "run_times": ["HSE06 single point, with a search for lower states, in our DFT code, 2 runs (60 atoms): 149 to 646 s each on 8 vCPUs (Intel Xeon).", "HSE06 relaxation, with a search for lower states, in our DFT code, 5 runs (60 atoms): 222 to 612 s each on 8 vCPUs (AMD EPYC, Intel Xeon).", "HSE06 band edges of the host in our DFT code (5 atoms): 8 s on 16 vCPUs (AMD EPYC).", "HSE06 relaxation of the host's own cell in our DFT code (5 atoms): 46 s on 8 vCPUs (Intel Xeon).", "HSE06 band edges of the host in our DFT code (5 atoms): 23 s on 8 vCPUs (Intel Xeon).", "DD-RSH-CAM single point, with a search for lower states, in our DFT code, 2 runs (60 atoms): 396 to 418 s each on 8 vCPUs (AMD EPYC, Intel Xeon).", "DD-RSH-CAM relaxation, with a search for lower states, in our DFT code, 5 runs (60 atoms): 459 to 1,956 s each on 8 vCPUs (AMD EPYC, Intel Xeon).", "DD-RSH-CAM band edges of the host in our DFT code (5 atoms): 13 s on 16 vCPUs (AMD EPYC).", "DD-RSH-CAM relaxation of the host's own cell in our DFT code (5 atoms): 74 s on 8 vCPUs (Intel Xeon).", "DD-RSH-CAM band edges of the host in our DFT code (5 atoms): 29 s on 8 vCPUs (AMD EPYC).", "HSE06 single point of a reference in our DFT code, 2 runs (2 atoms): 32 to 37 s each on 8 vCPUs (AMD EPYC).", "r²SCAN single point, with a search for lower states, in our DFT code, 3 runs (60 atoms): 53 to 103 s each on 8 vCPUs (Intel Xeon).", "r²SCAN single point of a reference in our DFT code, 2 runs (2 atoms): 6 to 11 s each on 8 vCPUs (AMD EPYC, Intel Xeon)."]}